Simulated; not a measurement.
{"formula": "Th3PuO8", "space_group": "R-3m", "property": "magnetic ground state among collinear orders", "method": {"name": "r²SCAN", "program": "dft", "known_error": "On compounds of Ce, Yb and the actinides in our tests, it told rightly whether a magnet has a net moment or is an antiferromagnet in 29 of 41, and gave moments to 30 of 43 that have no magnetic order."}, "notes": ["The moments are spins alone, and a site's is that within a sphere whose radius is about 0.4 of its atom's shortest bond.", "The values with spin–orbit coupling rest on a further run, with no atom moved and the spins started along c. All the others leave it out. A small change in an actinide's spin doesn't show that the coupling matters little.", "A partly filled 5f shell has several states in r²SCAN, and a calculation can end in one that is up to 0.1 eV per atom above the lowest, with another gap and another ranking of the magnetic orders.", "The moments on plutonium are the spins alone, without the orbital moment, which opposes the spin and is usually as large or larger. The real moments on plutonium, and their order, may be quite different, or they may vanish.", "The fillings of the 5f orbitals in these states weren't compared, so some of the difference between them may not be a coupling of the spins.", "r²SCAN puts the filled 5f levels of plutonium too high and the empty ones too low, so the real gap may be much wider than r²SCAN's, as it was by 1.5 to 2 eV in our tests of three dioxides.", "With spin–orbit coupling a gap in r²SCAN is usually too narrow, so it needn't be nearer the real one than the gap without."], "caution": "Some of these results are doubtful; see the notes after them.", "structure": {"cell": {"a": 3.911, "c": 38.822}, "sites": [["Th", "3a", 0, 0, 0], ["Th", "6c", 0, 0, 0.2484], ["Pu", "3b", 0, 0, 0.5], ["O", "6c", 0, 0, 0.0635], ["O", "6c", 0, 0, 0.1858], ["O", "6c", 0, 0, 0.312], ["O", "6c", 0, 0, 0.4396]], "relaxed_in": "r²SCAN", "starting_structure": "a guess, made by putting other elements into another crystal's structure, and relaxing or resizing it with learned potentials"}, "values": {"magnetic_order": "ferromagnetic", "kind_of_order_is_decided_in_this_method": false, "net_moment_μB_per_formula_unit": 4.0, "magnetisation_T": 0.27, "site_moments_μB": {"Pu": 3.67}, "with_spin_orbit": {"sizes_of_spin_moments_μB": {"Pu": 3.51}, "net_spin_moment_μB_per_formula_unit": 3.86}, "without_it_on_the_same_k_points": {"sizes_of_spin_moments_μB": {"Pu": 3.67}, "net_spin_moment_μB_per_formula_unit": 4.0}, "list_of_orders_from_another_structure_or_filling": [{"order": "spins opposed in all of the Pu–Pu pairs at 3.87 Å, half at 3.93 Å and half at 13.13 Å", "energy_meV_per_magnetic_atom": -56}, {"order": "parallel spins", "energy_meV_per_magnetic_atom": 0}, {"order": "spins opposed in none of the Pu–Pu pairs at 3.87 Å, none at 3.93 Å and all at 13.13 Å", "energy_meV_per_magnetic_atom": 26}, {"order": "spins opposed in none of the Pu–Pu pairs at 3.87 Å, all at 3.93 Å and none at 13.13 Å", "energy_meV_per_magnetic_atom": 62}]}, "ground_state": {"method": "r²SCAN", "program": "dft", "energy_above_hull_meV_per_atom": 12}, "notes_on_the_results": {"notes": ["Opposed spins lay about as low or lower in the rougher runs, and that order may not have been relaxed in the structure by which parallel spins then gained, so the kind of order isn't decided.", "By their coarse meshes of k-points, the list's energies can be several meV off.", "The runs in the list of orders had another structure, spin state or filling of the orbitals than the ground state, so their energies don't measure the coupling of its spins.", "This is the lowest state found from 14 collinear starts. The list's distances and energies, per Pu, are from rougher runs with fewer k-points, on one structure close to the final one. Its orbitals stay ordered only under a strain of 1.5%, more than they cause, so that was kept, and its energy is a little above its minimum.", "The runs that ranked the magnetic orders may have filled the f orbitals differently, so the final runs' difference in energy isn't given.", "Parallel spins gain 241 meV per Pu on leaving the crystal's symmetry, under which the electrons share a degenerate level's orbitals equally. That comes from filling some of those orbitals rather than others, together with the distortion, and mostly from the filling if the atoms hardly move.", "Spin–orbit coupling, which the search of orders leaves out, splits an f shell's levels by itself, so the real crystal may gain nothing by distorting.", "A distortion to a lower symmetry strains the crystal by up to 1.1%, which is averaged out in the structure that is given. Before that averaging, Pu has 8 O (2 at 2.35, 4 at 2.36 and 2 at 2.40 Å).", "A run with spin–orbit coupling can settle in several states, so it was started both afresh and from the saved density of a run without the coupling. The two ended 2 meV per Pu atom apart, which is too close to rank. The values with the coupling are those of the start from the density, and the fresh start had a gap of 0.78 eV. These starts can't rule out a still lower state. Each run that read the density was on the DFT code, and its time includes a repeat of the run that saved it."]}}